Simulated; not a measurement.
{"formula": "Cu2GaBS4", "space_group": "I-4", "property": "surface energy and band edges", "of": {"face": "(1 1 0)", "terminations": ["S, with CuGa at 0.21 Å beneath it as cut", "CuBS2, with S at 1.60 Å beneath it as cut"]}, "method": {"name": "r²SCAN on a slab, with HSE06 for the band edges that are marked so", "program": "dft", "known_error": "In our tests on ten faces, ionisation energies were on average 0.4 eV off in HSE06 and 0.8 in r²SCAN, and up to 1.1 and 1.7 too low (MgO), and seven faces' affinities 0.3 and 0.4 eV off on average, and up to 0.9 and 1.2; the surface energy is untested."}, "notes": ["The band edges are the crystal's own, and leave out the face's states in the gap, which either side may hold.", "The cut breaks 5.6 Cu–S (2.26 to 2.32 Å), 2.8 B–S (1.95 Å) and 2.8 Ga–S (2.29 Å) bonds per nm², for the two new faces together.", "The slab's two sides differ, so its energy and stress are their means, and any pair of numbers is in the order of the terminations.", "The slab is bare and stoichiometric. A learned potential (PET-OMat) chose its cut and starting positions, from which r²SCAN relaxed it, with its middle held. A reconstruction may have been missed.", "The remaining notes are on the crystal's structure and ground state.", "r²SCAN puts Cu's and Ag's filled d levels too high, so such a compound's gap is typically 0.6 to 1.1 eV too narrow, and can close."], "structure": {"cell": {"a": 5.138, "c": 9.851}, "sites": [["Cu", "2a", 0, 0, 0], ["Cu", "2c", 0, 0.5, 0.25], ["Ga", "2b", 0, 0, 0.5], ["B", "2d", 0, 0.5, 0.75], ["S", "8g", 0.2185, 0.2778, 0.8627]], "relaxed_in": "r²SCAN", "starting_structure": "a calculated one from the Open Quantum Materials Database", "slab": {"atoms": 40, "thickness_A": 18.2, "surface_cell": {"a": 6.12, "b": 6.12, "gamma": 107.2}}}, "values": {"mean_surface_energy_J_per_m2": 0.48, "ionisation_energy_eV": [5.39, 5.52], "electron_affinity_eV": [3.19, 3.33], "ionisation_energy_hse06_eV": [6.04, 6.15], "electron_affinity_hse06_eV": [2.97, 3.07], "empty_surface_states_below_conduction_bottom_eV": 0.81, "mean_tensile_surface_stress_averaged_over_directions_N_per_m": 0.7, "outer_atoms_move_out_from_slab_middle_A": [{"S": 0.31}, {"S": {"least": 0.04, "greatest": 0.28}, "Cu": -0.42, "B": -0.45}]}, "ground_state": {"method": "r²SCAN", "program": "dft", "energy_above_hull_meV_per_atom": 9, "magnetic_order": "none"}, "run_times": {"this_property": ["The learned potential PET-OMat, first guess at the structure, which DFT may not use (8 atoms): 12 s on 4 vCPUs (Intel Xeon).", "The learned potential PET-OMat, screening and relaxations of candidate slabs, 3 runs (at most 128 atoms): from 79 s (1 face) to 4.7 min (14 faces) on 16 vCPUs, summing to 7.9 min.", "r²SCAN single point, 9 runs (cell with vacuum): from 14 s (24 atoms, 16 k-points) to 47 s (72 atoms, 8 k-points) on 16 vCPUs (AMD EPYC), summing to 4.0 min.", "r²SCAN single point, 6 runs: from 10 s (8 atoms, 112 k-points) to 30 s (48 atoms, 3 k-points, cell with vacuum) on 4 vCPUs (AMD EPYC), summing to 94 s.", "r²SCAN relaxation in a fixed cell, 6 runs (cell with vacuum): from 16 s (24 atoms, 12 k-points, 5 steps) to 85 s (72 atoms, 8 k-points, 6 steps) on 16 vCPUs (AMD EPYC), summing to 3.4 min.", "r²SCAN single point with band energies, 3 runs (cell with vacuum): from 42 s (40 atoms, 16 k-points, bands at 20 k-points) to 2.0 min (72 atoms, 8 k-points, bands at 22 k-points) on 16 vCPUs (AMD EPYC), summing to 3.5 min.", "r²SCAN single point with band energies, 2 runs (8 atoms, bands at 1 k-point): 6 s (75 k-points) and 8 s (4×4×4 k-mesh) on 4 vCPUs (AMD EPYC).", "HSE06 single point with band energies (8 atoms, 75 k-points, bands at 5 k-points): 17 s on 16 vCPUs (AMD EPYC).", "HSE06 single point, 3 runs (cell with vacuum): from 2.8 min (24 atoms, 6 k-points) to 6.1 min (48 atoms, 3 k-points) on 16 vCPUs (AMD EPYC), summing to 12 min.", "Together these used 8.5 vCPU-hours.", "These runs were for 3 cuts of its faces together."]}}